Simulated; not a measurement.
{"formula": "ScPd5Sn", "space_group": "P4/mmm", "property": "optical response and colour of a metal", "method": {"name": "r²SCAN", "program": "dft", "known_error": "In our tests on 21 metals, its reflectance near 633 nm missed the measured one by 4 percentage points in the median, but by 19 to 28 in copper, TiN and AuAl₂, and in an earlier test by 38 in VN."}, "notes": ["The spectrum is that of independent particles, without local fields or spin–orbit coupling. The free electrons' damping isn't calculated, but taken as 0.1 eV. The transitions between bands are smeared by 0.1 eV, and their lifetimes, which would smooth peaks and dips, are left out.", "A reflectance is a flat surface's at normal incidence, and the colour is that of its mirror reflection in daylight. They and ε are means over polarisations. The film is free-standing and has that mean ε, and the sunlight is AM1.5G. The sphere is far smaller than the wavelength, and a value for a range is a mean over photon energy. The dip is the lowest clear local minimum from 390 to 750 nm, and its place is only rough.", "The lowest plasmon is taken as the first energy at which ε₁ rises through zero with an ε₂ under 2, or under 5 if that zero is sharp. The strongest peak of energy loss can lie far higher. Over 8 eV ε₁ often grazes zero, so the plasmon can be many eV wide, and another zero could have counted. Its energy hasn't been tested against measurement."], "structure": {"cell": {"a": 4.021, "c": 7.408}, "sites": [["Sc", "1a", 0, 0, 0], ["Pd", "1c", 0.5, 0.5, 0], ["Pd", "4i", 0, 0.5, 0.2642], ["Sn", "1d", 0.5, 0.5, 0.5]], "relaxed_in": "r²SCAN", "starting_structure": "a calculated one from the Alexandria database"}, "values": {"unscreened_plasma_energy_of_free_electrons_eV": 4.12, "polarisation_of_plasmon_and_onset": "none, as they are those of the mean ε", "lowest_plasmon_eV": 9.14, "interband_onset_eV": null, "reflectance_percent": {"450 nm": 56, "550 nm": 61, "633 nm": 62, "650 nm": 62}, "permittivity_at_633_nm": {"ε1": -0.66, "ε2": 33}, "dip_in_reflectance": {"wavelength_nm": 460, "reflectance_percent": 56}, "interband_ε2": {"0.5 eV": 8.8, "0.75 eV": 20, "1 eV": 18, "1.25 eV": 19, "1.5 eV": 32, "2 eV": 31, "3 eV": 16, "5 eV": 7.7}, "plasmonic_quality_−ε1/ε2_at_633_nm": 0.02, "colour_CIELAB": {"L*": 82, "a*": -1, "b*": 3, "C*": 3}, "sunlight_absorbed_by_an_opaque_piece_percent": 43, "daylight_through_a_10_nm_film_percent": 16, "width_of_hyperbolic_range_eV": 0.0, "absorption_of_a_small_sphere_in_water_um2_per_um3": {"400 to 700 nm": 12, "700 to 1350 nm": 3.3}, "mean_interband_ε2_from_800_to_2500_nm": 20}, "ground_state": {"method": "r²SCAN", "program": "dft", "energy_above_hull_meV_per_atom": 11, "magnetic_order": "none"}, "notes_on_the_results": {"notes": ["The free electrons' plasma energy is 4.12 eV (4.1 across c and 4.2 along c). The mean ε₁ first rises through zero at 0.65 eV, but with an ε₂ of 23 that is too damped to count as a plasmon. The lowest zero that is sharp, or has little loss, is the plasmon at 9.14 eV.", "Up to 8 eV, the mean ε₂ of the transitions between bands has a local peak of 39 at 1.8 eV. It is already over 1 at 0.3 eV, the lowest energy that is looked at, so no onset is given. A clear window, in which it stays under 1 just above the plasmon, is looked for only where the plasmon lies under 5 eV.", "At 633 nm, by axis, ε is −3.7 + 31i across c and 5.4 + 36i along c.", "The absorption of a small sphere of it in water has no strong, clear peak between 0.5 and 5 eV, but rises to 69 μm² per μm³ by 5 eV. The sphere's plasmon needs ε₁ near −3.5 and a small ε₂.", "From 1.84 eV to 2.41 eV, ε₁ is negative for one polarisation and positive for another, and that is the widest of several such stretches. But to count as hyperbolic it has to be larger in size than ε₂ in both, and no such range is 0.05 eV wide. Within that stretch it comes nearest at 1.99 eV, where ε is −3.9 + 29i across c and 4.6 + 35i along c."]}, "run_times": {"this_property": ["r²SCAN single point with independent-particle optics (7 atoms, 486 k-points, 124 bands, k·p interpolation between the k-points): 98 s on 4 vCPUs (AMD EPYC)."]}}